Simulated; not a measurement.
{"formula": "Sr2Al6O11", "space_group": "Pnnm", "property": "refractive index and optical absorption", "method": {"name": "r²SCAN by independent particles, moved to HSE06's gap, without excitons, local fields, phonons or spin–orbit coupling", "program": "dft", "known_error": "In our tests on 54 crystals with direct gaps over 1.2 eV, it missed the refractive index measured below the gap by 3% on average, while Abbe numbers were about a quarter too high, and absorption near the edge was often only half the measured."}, "notes": ["The remaining notes are on the crystal's structure and ground state.", "The gap in r²SCAN is typically 20 to 30% too narrow, by our tests."], "values": {"refractive_index_at_long_wavelengths": 1.67, "electronic_permittivity": 2.78, "refractive_index_at_589_nm": 1.68, "refractive_index_at_589_nm_by_polarisation": {"along a": 1.68, "along b": 1.69, "along c": 1.68}, "birefringence_at_long_wavelengths": 0.012, "birefringence_at_589_nm": 0.013, "abbe_number": 66, "onset_of_direct_absorption_at_1_per_μm_eV": 6.47, "onset_above_band_gap_eV": 0.53, "onset_of_direct_absorption_at_10_per_μm_eV": 7.54, "direct_absorption_at_589_nm_per_μm": 0, "efficiency_of_an_ideal_solar_cell_0.5_μm_thick_by_direct_absorption_percent": 0.0}, "structure": {"cell": {"a": 4.883, "b": 21.936, "c": 8.404}, "sites": [["Sr", "4g", 0.0394, 0.1545, 0], ["Sr", "4g", 0.3815, 0.6386, 0], ["Al", "2a", 0, 0, 0], ["Al", "2c", 0, 0.5, 0], ["Al", "4e", 0, 0, 0.3331], ["Al", "8h", 0.0086, 0.4256, 0.321], ["Al", "8h", 0.119, 0.286, 0.2054], ["O", "4g", 0.062, 0.2965, 0], ["O", "4g", 0.3294, 0.4551, 0], ["O", "4g", 0.3269, 0.0558, 0], ["O", "8h", 0.0035, 0.6537, 0.3186], ["O", "8h", 0.0248, 0.7843, 0.2629], ["O", "8h", 0.1503, 0.9513, 0.163], ["O", "8h", 0.1772, 0.5481, 0.1583]], "relaxed_in": "r²SCAN", "starting_structure": "a measured one from the Crystallography Open Database"}, "ground_state": {"method": "r²SCAN", "program": "dft", "energy_above_hull_meV_per_atom": 0, "magnetic_order": "none"}, "notes_on_the_results": {"notes": ["Every transition is moved up by 1.00 eV, which makes the least direct gap 5.94 eV, as in HSE06. That is also its band gap.", "The transition across r²SCAN's least direct gap, at Γ, is weak: its Kane energy 2|p|²/m is 0.36 eV, as a mean over polarisations (0.56 along a, 0.51 along b and 0.00 along c). That is summed over the 2 transitions within about 0.03 eV of the lowest. The first transition at that point whose mean Kane energy is 1 eV or more lies 0.57 eV higher.", "Direct absorption that is under 1 per μm, but can still matter in a thick piece, begins at the least direct gap of 5.94 eV.", "Some polarisation reaches 1 per μm at 6.37 eV, and at 6.62 eV all of them do, a spread of 0.25 eV. By axis, it is first reached at 6.62 eV along a, 6.37 eV along b and 6.41 eV along c.", "Up to 13 eV, the mean ε₂, smoothed, has a peak of 2.9 at 10.1 eV.", "The onsets share the error of HSE06's gap. In our tests on crystals other than halides to which it gave 4 to 6 eV, HSE06 missed 14 measured band gaps by 0.4 eV on average, nearly always too narrow, and 28 edges of absorption by as much, either way."]}, "run_times": {"this_property": ["HSE06 single point (76 atoms, 8 k-points): 2.1 min on 32 vCPUs (Intel Xeon).", "r²SCAN single point with independent-particle optics, 2 runs (76 atoms, 20 k-points): 48 s (1 k-point for the optics, 172 empty bands) and 11 min (243 empty bands) on 16 vCPUs (AMD EPYC).", "Together these used 4.2 vCPU-hours."]}}